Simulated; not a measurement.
{"formula": "Rb2TlVSe4", "space_group": "I-42m", "property": "Bader charges", "method": {"name": "r²SCAN+rVV10, with Bader's analysis of the density", "program": "our DFT code", "known_error": "In our tests on over 100 crystals, our DFT code's and VASP's mean charges of an element differed by 0.01 e in the median, and by about 0.3 e at most, in perchlorates, where our DFT code's match a calculation with all the electrons."}, "notes": ["A Bader charge is not an oxidation state: in a salt it's usually smaller, and in an alloy it also counts how the atoms share the space.", "Our own script averages the atoms' charges, and gives any maximum of the density on a bond between two like atoms of a non-metal or metalloid to those atoms.", "The values leave out spin–orbit coupling.", "The remaining notes are on the crystal's structure and ground state.", "The gap in r²SCAN+rVV10 is typically 20 to 30% too narrow, by our tests."], "structure": {"cell": {"a": 8.121, "c": 7.676}, "sites": [["Rb", "4c", 0, 0.5, 0], ["Tl", "2a", 0, 0, 0], ["V", "2b", 0, 0, 0.5], ["Se", "8i", 0.1582, 0.1582, 0.3187]], "relaxed_in": "r²SCAN+rVV10", "starting_structure": "a calculated one from the Open Quantum Materials Database"}, "values": {"mean_charges_e": {"Rb": 0.8, "Tl": 0.52, "V": 1.44, "Se": -0.89}, "mean_basin_volumes_Å3": {"Rb": 27.7, "Tl": 32.2, "V": 11.0, "Se": 38.6}}, "ground_state": {"method": "r²SCAN+rVV10", "program": "our DFT code", "energy_above_hull_meV_per_atom": 26, "magnetic_order": "none"}, "run_times": {"this_property": ["Our DFT code, r²SCAN+rVV10 single point with Bader charges (8 atoms, 192 k-points): 63 s on 4 vCPUs (Intel Xeon)."]}}